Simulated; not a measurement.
{"formula": "CuPtSbO6", "space_group": "C2/c", "property": "altermagnetism and spin splitting", "method": {"name": "r²SCAN+U (U = 3 eV on Cu)", "program": "dft", "known_error": "Its classing of a given order agreed with a second analysis for all 137 antiferromagnets in our tests, so it is as sure as the calculated order and structure."}, "notes": ["These values belong to the calculated collinear order, which may well not be the real one, and another order would have others.", "The values leave out spin–orbit coupling.", "The remaining notes are on the crystal's structure and ground state.", "In our tests on ten oxides and oxychlorides of divalent Cu, the gap in r²SCAN with a U missed measured ones by 0.4 eV on average, and was from 1.0 too narrow to 0.4 too wide.", "With spin–orbit coupling a gap in r²SCAN+U is usually too narrow, so it needn't be nearer the real one than the gap without.", "r²SCAN+U can choose the wrong magnetic order, or give one to a crystal that really has none.", "Where Cu is beyond divalent, the gap and the moments can be false: r²SCAN with a U gave both to LaCuO₃, whose films are paramagnetic metals (Wang et al., arXiv:2504.07369, 2025).", "With a U, an order of the d orbitals can distort a crystal far more than it really does."], "structure": {"cell": {"a": 5.409, "b": 8.697, "c": 8.73, "beta": 97.46}, "sites": [["Cu", "4a", 0, 0, 0], ["Pt", "4e", 0, 0.331, 0.25], ["Sb", "4e", 0, 0.6733, 0.25], ["O", "8f", 0.1209, 0.4974, 0.1292], ["O", "8f", 0.1587, 0.1689, 0.1304], ["O", "8f", 0.16, 0.1722, 0.6285]], "relaxed_in": "r²SCAN+U (U = 3 eV on Cu)", "starting_structure": "a calculated one from the Alexandria database"}, "values": {"is_altermagnet": false, "largest_spin_moment_within_a_sphere_μB": 0.73, "best_other_order_less_best_altermagnet_meV_per_magnetic_atom": -28}, "ground_state": {"method": "r²SCAN+U", "program": "dft", "energy_above_hull_meV_per_atom": 99, "magnetic_order": "antiferromagnetic"}, "notes_on_the_results": {"notes": ["In the calculated order, spins are opposed in all of the Cu–Cu pairs at 4.36 Å and in all at 5.12 Å. The real crystal's pattern can be another.", "It isn't an altermagnet, since a translation takes one spin's atoms to the other's, which makes the two spins' bands the same at every k-point. Of the orders that were searched, the best altermagnet lies 28 meV per Cu higher. That compares the best order of each sort on the structure and k-points of the search's rougher runs, and so leaves out what each gains by relaxing.", "The remaining notes are on the crystal's structure and ground state.", "The crystal's relaxation began in space group P-31c with 18 atoms in the primitive cell, and didn't keep that symmetry."]}}